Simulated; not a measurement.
{"formula": "UTe2Cl2", "space_group": "C2/m", "property": "effective masses", "method": {"name": "r²SCAN+rVV10 without spin–orbit coupling or phonons, as the bare bands' conductivity masses, averaged over each edge's carriers at 300 K", "program": "The DFT code and BoltzTraP2 26.3.1", "known_error": "We have no test on magnets or on f bands, whose masses depend strongly on the functional."}, "notes": ["The layers lie in the ab plane.", "A carrier's mass is the harmonic mean over directions.", "The distance to the next band is the least at one k-point, among the states within 0.1 eV of the edge.", "The moments are held in their order, which a real crystal may have lost at 300 K. Another order, even of nearly the same energy, can halve or double a heavy mass.", "In reality an actinide's 5f bands are much changed by spin–orbit coupling and by correlation, which are left out, so the figures for any edge that is made of them are only a rough guide.", "The remaining notes are on the crystal's structure and ground state.", "A partly filled 5f shell has several states in r²SCAN, and a calculation can end in one that is up to 0.1 eV per atom above the lowest, with another gap and another ranking of the magnetic orders.", "The ground state's moments on uranium are the spins alone, without the orbital moments that spin–orbit coupling brings. The real moments on uranium, and their order, may be quite different, or they may vanish.", "r²SCAN puts the filled 5f levels of uranium too high and the empty ones too low, so the real gap may be much wider than r²SCAN's, as it was by 1.5 to 2 eV in our tests of three dioxides.", "r²SCAN+rVV10 can choose the wrong magnetic order, or give one to a crystal that really has none."], "caution": "Some of these results are doubtful; see the notes after them.", "structure": {"cell": {"a": 7.054, "b": 13.586, "c": 7.265, "beta": 113.97}, "sites": [["U", "4g", 0, 0.1552, 0], ["Te", "4i", 0.1369, 0, 0.3592], ["Te", "4i", 0.3686, 0, 0.1384], ["Cl", "8j", 0.2086, 0.2171, 0.7617]], "relaxed_in": "r²SCAN+rVV10", "starting_structure": "a calculated one from the Alexandria database"}, "values": {"electron_mass_mₑ": 0.23, "electron_masses_by_direction_mₑ": {"along [10−1]": 0.08, "at 2° from [101]": 2.5, "along b": 33}, "electron_mass_within_layers_mₑ": 0.22, "electron_density_of_states_mass_mₑ": 1.6, "effective_density_of_conduction_states_at_300_K_per_cm3": 4.9e+19, "distance_to_the_next_conduction_band_of_its_spin_eV": 0.19, "hole_mass_mₑ": 1.3, "hole_masses_by_direction_mₑ": {"at 5° from [101]": 0.78, "at 7° from [10−1]": 0.96, "along b": 23}, "hole_mass_within_layers_mₑ": 1.8, "hole_density_of_states_mass_mₑ": 3.4, "effective_density_of_valence_states_at_300_K_per_cm3": 1.5e+20, "distance_to_the_next_valence_band_of_its_spin_eV": 0.2}, "ground_state": {"method": "r²SCAN+rVV10", "program": "dft", "energy_above_hull_meV_per_atom": 54, "magnetic_order": "antiferromagnetic"}, "notes_on_the_results": {"notes": ["The gap of these bands, 0.25 eV, is well under HSE06's, 0.54, so a light band's mass is probably too light.", "The magnetic cell is twice as large as the crystal's primitive cell. That folds the bands, so the next band can be the same one, brought from another wavevector.", "The remaining notes are on the crystal's structure and ground state.", "Against the structure on which the magnetic orders were first compared, the lowest one's relaxation strains the crystal by up to 3.7% and shifts atoms by up to 0.09 Å."]}, "run_times": {"this_property": ["r²SCAN+rVV10 single point with band energies, 7 runs (20 atoms, 192 k-points, spin-polarised): from 46 s (bands at 32 k-points) to 5.0 min (bands at 320 k-points) on 16 vCPUs, summing to 18 min.", "BoltzTraP2, band interpolation and Boltzmann transport (20 atoms, 18 bands, 752 irreducible k-points): 28 s on 4 vCPUs (AMD EPYC).", "Together these used 4.9 vCPU-hours."]}}